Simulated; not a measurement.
{"formula": "LiHgO", "space_group": "C2/m", "property": "effective masses", "method": {"name": "r²SCAN+rVV10 without spin–orbit coupling or phonons, as the bare bands' conductivity masses, averaged over each edge's carriers at 300 K", "program": "The DFT code and BoltzTraP2 26.3.1", "known_error": "In our tests against HSE06 with spin–orbit coupling, r²SCAN's mean masses were 8% off for the electrons of 12 semiconductors and 13% off for the holes of nine, which were mostly too light."}, "notes": ["A carrier's mass is the harmonic mean over directions.", "The distance to the next band is the least at one k-point, among the states within 0.1 eV of the edge.", "Coordinates of k are in the reciprocal axes of the conventional cell.", "The remaining notes are on the crystal's structure and ground state.", "The gap in r²SCAN+rVV10 is typically 20 to 30% too narrow, by our tests."], "caution": "The crystal's structure or ground state is in some doubt; see the notes after the results.", "values": {"electron_mass_mₑ": 0.5, "electron_masses_by_direction_mₑ": {"at 25° from [101]": 0.31, "at 18° from [10−1]": 0.7, "along b": 0.72}, "electron_mass_within_layers_mₑ": 0.7, "electron_density_of_states_mass_mₑ": 0.53, "effective_density_of_conduction_states_at_300_K_per_cm3": 9.7e+18, "conduction_bottom_at": "zone-boundary point k = (0, 0, 0.5)", "distance_to_the_next_conduction_band_eV": 2.33, "hole_mass_mₑ": 1.2, "hole_masses_by_direction_mₑ": {"at 20° from the normal to the bc plane": 0.75, "at 20° from c": 1.7, "along b": 1.9}, "hole_mass_within_layers_mₑ": 1.7, "hole_density_of_states_mass_mₑ": 2.2, "effective_density_of_valence_states_at_300_K_per_cm3": 8.3e+19, "valence_top_at": "near k = (1, 0.37, 0)", "distance_to_the_next_valence_band_eV": 0.88}, "structure": {"cell": {"a": 11.035, "b": 3.31, "c": 5.183, "beta": 116.11}, "sites": [["Li", "4i", 0.1739, 0, 0.4981], ["Hg", "4i", 0.4076, 0, 0.0895], ["O", "4i", 0.2874, 0, 0.3061]], "relaxed_in": "r²SCAN+rVV10", "starting_structure": "a calculated one from the Open Quantum Materials Database"}, "ground_state": {"method": "r²SCAN+rVV10", "program": "dft", "energy_above_hull_meV_per_atom": 124, "magnetic_order": "none"}, "notes_on_the_results": {"notes": ["The remaining notes are on the crystal's structure and ground state.", "The crystal's relaxation moved far from the starting structure."]}, "run_times": {"this_property": ["r²SCAN+rVV10 single point with band energies, 3 runs (6 atoms, 120 k-points): from 6 s (bands at 1 k-point) to 15 s (bands at 180 k-points) on 4 vCPUs (Intel Xeon), summing to 29 s.", "r²SCAN+rVV10 single point with band energies, 3 runs (6 atoms, 120 k-points): from 5 s to 8 s (both of those: bands at 320 k-points) on 16 vCPUs (Intel Xeon), summing to 19 s.", "BoltzTraP2, band interpolation and Boltzmann transport (6 atoms, 2 bands, 700 irreducible k-points): 9 s on 4 vCPUs (AMD EPYC).", "Together these used 7.6 vCPU-minutes."]}}